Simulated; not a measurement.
{"formula": "In2Se3", "space_group": "C2/m", "property": "effective masses", "method": {"name": "r²SCAN+rVV10 without spin–orbit coupling or phonons, as the bare bands' conductivity masses, averaged over each edge's carriers at 300 K", "program": "The DFT code and BoltzTraP2 26.3.1", "known_error": "In our tests against HSE06 with spin–orbit coupling, r²SCAN's mean masses were 8% off for the electrons of 12 semiconductors and 13% off for the holes of nine, which were mostly too light."}, "notes": ["A carrier's mass is the harmonic mean over directions.", "The distance to the next band is the least at one k-point, among the states within 0.1 eV of the edge.", "Spin–orbit coupling on its heavy atoms can change the masses markedly.", "Coordinates of k are in the reciprocal axes of the conventional cell."], "caution": "The crystal's structure or ground state is in some doubt; see the notes after the results.", "structure": {"cell": {"a": 6.817, "b": 11.848, "c": 6.868, "beta": 110.1}, "sites": [["In", "2a", 0, 0, 0], ["In", "2d", 0, 0.5, 0.5], ["In", "4g", 0, 0.347, 0], ["Se", "4i", 0.2486, 0, 0.7366], ["Se", "8j", 0.2447, 0.3376, 0.7663]], "relaxed_in": "r²SCAN+rVV10", "starting_structure": "a calculated one from the Alexandria database"}, "values": {"electron_mass_mₑ": 0.54, "electron_masses_by_direction_mₑ": {"at 7° from the normal to the bc plane": 0.31, "at 7° from c": 0.68, "along b": 1.2}, "electron_density_of_states_mass_mₑ": 1.2, "effective_density_of_conduction_states_at_300_K_per_cm3": 3.4e+19, "conduction_bottom_at": "near k = (0.36, 0.97, −0.43)", "distance_to_the_next_conduction_band_eV": 1.23, "hole_mass_mₑ": 0.86, "hole_masses_by_direction_mₑ": {"at 3° from [101]": 0.7, "along b": 0.77, "at 3° from [10−1]": 1.4}, "hole_density_of_states_mass_mₑ": 2.3, "effective_density_of_valence_states_at_300_K_per_cm3": 8.9e+19, "valence_top_at": "zone-boundary point k = (0, 1, 0)", "distance_to_the_next_valence_band_eV": 0.0}, "measured": ["Measured on In2Se3 (phase not stated): electron mass 0.24 m_e."], "ground_state": {"method": "r²SCAN+rVV10", "program": "dft", "energy_above_hull_meV_per_atom": 22, "magnetic_order": "none"}, "notes_on_the_results": {"notes": ["The remaining notes are on the crystal's structure and ground state.", "The crystal lies 22 meV per atom above another structure of this formula, one built by analogy with a form of In₂S₃, in space group I4_1/amd.", "Another structure of this formula, a measured one (COD 2106380) in space group P6_1, lies 17 meV per atom below the crystal.", "At its size, the gap in r²SCAN+rVV10 is typically 20 to 40% too narrow, by our tests, and can be under half the real one."]}, "run_times": {"this_property": ["r²SCAN+rVV10 single point with band energies, 5 runs (10 atoms, 100 k-points): from 9 s (bands at 68 k-points) to 18 s (bands at 320 k-points) on 16 vCPUs (AMD EPYC), summing to 70 s.", "r²SCAN+rVV10 single point with band energies (10 atoms, 100 k-points, bands at 1 k-point): 15 s on 4 vCPUs (AMD EPYC).", "BoltzTraP2, band interpolation and Boltzmann transport (10 atoms, 5 bands, 571 irreducible k-points): 7 s on 4 vCPUs (Intel Xeon).", "Together these used 20 vCPU-minutes."]}}